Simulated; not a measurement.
{"step": "CH2CH* + O* → C2H2* + OH*", "face": "Ir(111)", "about": "Part of a network of reactions for the thermal atomic layer deposition of Ir on itself. The slab was cut from the crystal at rev-vdW-DF2's lattice (a = 3.859 Å), and is 11.1 Å thick, with its lowest 67% of atoms held. In rev-vdW-DF2's tests of this slab with Cl, CO and an adatom, a finer k-mesh than the energies' moved an energy of adsorption by up to 0.02 eV (1.0%), a wider cell (where the site was the same) by 0.05 eV (2.3%), and more held layers by 0.06 eV (2.9%), where the percentages are of those energies' mean size.", "method": "Plane-wave PAW DFT in our DFT code. rev-vdW-DF2 made the structures and vibrations, from starts that learned potentials proposed, and r²SCAN+rVV10, optB88-vdW and RPBE are single points on those structures. optB88-vdW is close kin to rev-vdW-DF2, so their agreement shows little, and RPBE has no dispersion, so it binds large fragments too weakly. A star marks what is adsorbed. Each fragment is alone in its cell on a clean face, where a film that grows is crowded and rough. Energies are electronic, with no zero-point energy unless they say so. The slab is Ir96, with its lowest 64 atoms held, in a cell of 1.03 nm² by 27.5 Å, with a dipole correction. Its k-mesh is 2×2 shifted for structures and 3×3 shifted for energies, which are extrapolated from a Gaussian smearing of 0.2 eV. Each energy had a search for lower electronic states. rev-vdW-DF2's also tested for a magnet, and the other methods have spin only where it found one. Wavenumbers are with the slab held still, so by the reduced mass the stretch of a bond to one of its atoms is too low, by up to about half where that atom is much the lighter. Reactants and products are each at their lowest found, and apart, from runs that aren't among those timed here. Atoms count as bonded within 1.22 times the sum of their covalent radii plus 0.1 Å, and hollows of different stacking aren't told apart.", "search": "The learned potential PET-MAD began 18 scans and 40 guesses with the bonds half made, and refined the lowest, which it also tried at 24 other places. DFT tried 3 of the lowest paths, and a lower one may exist. Moves between sites and conformers are taken to be faster than the step. One calculator jumped between all these structures, which is the likely cause of any warning on its trajectory's energy.", "known_errors": ["Against 15 barriers of small molecules on Ru, Rh, Ir and NiAl, derived from measurements (three are those of functionals that match molecular beams, one of them RPBE), the mean absolute error was 0.41 eV (46% of the mean size) in rev-vdW-DF2, 0.50 (55%) in r²SCAN+rVV10, 0.35 (39%) in optB88-vdW and 0.16 (18%) in RPBE. On average rev-vdW-DF2 put the 7 from the gas 0.56 eV (77%) too low, the 5 splittings on the surface 0.29 eV (31%) too low and the 3 recombinations 0.28 eV (22%) too high. In rev-vdW-DF2, 29 differences between them of over 0.2 eV (0.87 on average) were 58% off, and 86% had the right sign. So rev-vdW-DF2 missed our pass mark (0.2 eV and 25%, with differences under 50% off and 85% right in sign). RPBE met it. Trends between faces are barely tested. No measured case had a halogen, a precursor or a large ligand, or was on Mo or a silicide.", "A random 162 steps were searched again on PET-MAD alone, about three times as hard and from another seed. In rev-vdW-DF2 its top was over 0.1 eV lower (about 14% of a typical barrier) in 24, and that much higher in 11. Only 10 of the lower ones were converged saddles that lead to the products, and those were at most 0.5 eV lower.", "As a test of the program alone, VASP made r²SCAN+rVV10 single points on the same structures for 1099 steps of smaller fragments without spin. Its barriers differed from our DFT code's by a mean 0.004 eV (0.6% of their mean size), and by at most 0.03."], "outcome": "The top is a saddle that was converged on DFT's forces, with a negative curvature along its mode. DFT relaxations from its two sides gave the structures before and after it. Those could stop at 0.05 eV/Å, so either may be a shelf and no true minimum.", "top_above_the_reactants_eV": {"rev-vdW-DF2": 1.28, "r²SCAN+rVV10": 1.35, "optB88-vdW": 1.29, "RPBE": 1.3, "range": "0.07 eV, 5% of their mean size (0.07 eV without RPBE)"}, "reaction_energy_eV": {"rev-vdW-DF2": -0.09, "r²SCAN+rVV10": -0.19, "optB88-vdW": -0.04, "RPBE": -0.09, "range": "0.15 eV, 146% of their mean size (0.15 eV without RPBE)", "signs": "agree"}, "rates": {"about": "By transition-state theory, at kT/h over the highest in free energy of the top and the two sides, with no tunnelling, diffusion or count of equivalent paths. Where two fragments meet, a constant is per site, and is to be multiplied by both coverages. The adsorbate's atoms vibrate harmonically on a rigid slab, with imaginary modes and those under 50 cm⁻¹ raised to that, which understates the entropy of what is loosely bound.", "°C": [200, 300, 400], "forward": {"rev-vdW-DF2_zero_point_change_to_the_top_eV": -0.15, "rev-vdW-DF2_prefactor_over_the_top_at_300_°C_per_s": "2.1e+13", "log10_rate_constant_per_s": {"rev-vdW-DF2": [1.2, 3.4, 4.9], "r²SCAN+rVV10": [0.4, 2.7, 4.4], "optB88-vdW": [1.1, 3.3, 4.8], "RPBE": [1.0, 3.2, 4.8], "range": [0.8, 0.7, 0.5], "range_without_RPBE": [0.8, 0.7, 0.5]}}, "backward": {"rev-vdW-DF2_zero_point_change_to_the_top_eV": -0.15, "rev-vdW-DF2_prefactor_over_the_top_at_300_°C_per_s": "1.1e+13", "log10_rate_constant_per_s": {"rev-vdW-DF2": [0.0, 2.3, 3.9], "r²SCAN+rVV10": [-1.8, 0.8, 2.7], "optB88-vdW": [0.4, 2.7, 4.2], "RPBE": [-0.1, 2.2, 3.8], "range": [2.2, 1.9, 1.5], "range_without_RPBE": [2.2, 1.9, 1.5]}}}, "in_rev-vdW-DF2": {"apart": {"CH2CH*": "C to 2 Ir; C to 1 Ir", "O*": "O to 3 Ir", "C2H2*": "C to 2 Ir (×2)", "OH*": "O to 2 Ir"}, "along_the_path": {"before": {"eV_against_the_top_on_the_structures_mesh": -1.11, "parting_C3–H4_Å": 1.1, "forming_H4–O6_Å": 2.89, "bonded": "C to 2 Ir; C to 1 Ir; O to 3 Ir"}, "top": {"eV_against_the_top_on_the_structures_mesh": 0.0, "parting_C3–H4_Å": 1.3, "forming_H4–O6_Å": 1.33, "bonded": "C to 1 Ir (×2); O to 2 Ir"}, "after": {"eV_against_the_top_on_the_structures_mesh": -1.28, "parting_C3–H4_Å": 2.69, "forming_H4–O6_Å": 0.98, "bonded": "C to 2 Ir (×2); O to 2 Ir"}}, "at_the_top": {"bonds_to_the_slab_Å": {"C1–Ir(s)": [1.98], "C3–Ir(s)": [2.1], "O6–Ir(s)": [2.04, 2.06]}, "own_bonds_Å": {"C1–H2": 1.1, "C1–C3": 1.4, "C3–H4": 1.3, "C3–H5": 1.1}, "bader_charge_e": -0.76, "bader_charges_e": {"C1": -0.18, "H2": 0.07, "C3": -0.27, "H4": 0.36, "H5": 0.06, "O6": -0.81}, "work_function_eV": {"clean": 5.75, "with_it": 5.37}, "d_band_centre_of_the_bonded_atoms_when_clean_eV": -2.13, "largest_move_of_a_slab_atom_Å": 0.15, "wavenumbers_cm-1": "1220i 96 182 286 340 449 491 553 644 721 847 977 1073 1131 1210 1327 2978 3000", "structure_Å": "C1 0.00 0.00 1.92; H2 -0.07 0.74 2.73; C3 -0.47 -1.32 2.04; H4 0.49 -2.19 2.03; H5 -1.18 -1.58 2.83; O6 1.46 -3.00 1.62; Ir(s) 0.72 0.53 0.15; Ir(s) -0.75 -1.83 0.02; Ir(s) 0.75 -4.19 0.10; Ir(s) 2.15 -1.89 0.05"}}, "run_times": ["a search for a fragment's poses with the learned potential PET-MAD (101 atoms): 114 s on 16 vCPUs (AMD EPYC).", "a search for a step's saddles with the learned potential PET-MAD (102 atoms): 2,171 s on 16 vCPUs (AMD EPYC).", "rev-vdW-DF2 search for a saddle and its ends in our DFT code, with the learned potential PET-MAD choosing the steps (102 atoms): 956 s on 16 vCPUs (AMD EPYC).", "rev-vdW-DF2 relaxation of a slab in our DFT code (96 atoms): 58 s on 16 vCPUs (AMD EPYC).", "rev-vdW-DF2 single point on a slab in our DFT code, with a search for lower electronic states, 3 runs (96 to 102 atoms): 30 to 473 s each on 16 vCPUs (AMD EPYC).", "r²SCAN+rVV10 single point on a slab in our DFT code, with a search for lower electronic states, 2 runs (96 to 102 atoms): 206 to 208 s each on 16 vCPUs (AMD EPYC).", "optB88-vdW single point on a slab in our DFT code, with a search for lower electronic states, 2 runs (96 to 102 atoms): 52 to 84 s each on 16 vCPUs (AMD EPYC).", "RPBE single point on a slab in our DFT code, with a search for lower electronic states, 2 runs (96 to 102 atoms): 39 to 49 s each on 16 vCPUs (AMD EPYC).", "rev-vdW-DF2 force constants of an adsorbate by finite differences in our DFT code (102 atoms): 692 s on 16 vCPUs (AMD EPYC)."]}